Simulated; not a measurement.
{"formula": "C20H12Ag2O4", "space_group": "C2/c", "property": "Bader charges", "method": {"name": "r²SCAN+rVV10, with Bader's analysis of the density", "program": "our DFT code", "known_error": "In our tests on over 100 crystals, our DFT code's and VASP's mean charges of an element differed by 0.01 e in the median, and by about 0.3 e at most, in perchlorates, where our DFT code's match a calculation with all the electrons."}, "notes": ["Sites are numbered by element in the order of the structure's list, and are given only where an element's atoms differ by 0.05 e or more.", "A Bader charge is not an oxidation state: in a salt it's usually smaller, and in an alloy it also counts how the atoms share the space.", "Our own script averages the atoms' charges, and gives any maximum of the density on a bond between two like atoms of a non-metal or metalloid to those atoms.", "The remaining notes are on the crystal's structure and ground state.", "r²SCAN+rVV10 puts Cu's and Ag's filled d levels too high, so such a compound's gap is typically 0.6 to 1.1 eV too narrow, and can close."], "structure": {"cell": {"a": 16.413, "b": 11.149, "c": 9.262, "beta": 113.12}, "sites": [["Ag", "8f", 0.0132, 0.1447, 0.407], ["H", "8f", 0.1055, 0.4723, 0.9745], ["H", "8f", 0.1354, 0.3714, 0.1798], ["H", "8f", 0.1546, 0.0899, 0.8778], ["H", "8f", 0.1686, 0.4019, 0.6385], ["H", "8f", 0.2274, 0.5025, 0.9006], ["H", "8f", 0.2615, 0.2847, 0.3984], ["C", "4e", 0, 0.381, 0.25], ["C", "4e", 0, 0.5151, 0.25], ["C", "4e", 0, 0.7648, 0.25], ["C", "4e", 0, 0.8988, 0.25], ["C", "8f", 0.0591, 0.4221, 0.8775], ["C", "8f", 0.0621, 0.2971, 0.8788], ["C", "8f", 0.1329, 0.2365, 0.0119], ["C", "8f", 0.1653, 0.2896, 0.1611], ["C", "8f", 0.1737, 0.1306, 0.9926], ["C", "8f", 0.236, 0.24, 0.2854], ["C", "8f", 0.2253, 0.366, 0.7351], ["C", "8f", 0.2423, 0.0791, 0.1183], ["O", "8f", 0.0197, 0.0488, 0.6472], ["O", "8f", 0.0462, 0.3296, 0.3778]], "relaxed_in": "r²SCAN+rVV10", "starting_structure": "a measured one from the Crystallography Open Database"}, "values": {"mean_charges_e": {"Ag": 0.66, "H": 0.05, "C": 0.15, "O": -1.22}, "charges_of_unlike_sites_e": {"C1": 1.69, "C2": -0.02, "C3": -0.04, "C4": 1.7, "C5": -0.01, "C6": 0.01, "C7": -0.03, "C8": -0.04, "C9": -0.03, "C10": -0.03, "C11": -0.04, "C12": -0.03}, "mean_basin_volumes_Å3": {"Ag": 23.2, "H": 6.4, "C": 10.1, "O": 15.2}}, "ground_state": {"method": "r²SCAN+rVV10", "program": "our DFT code", "energy_above_hull_meV_per_atom": 230, "magnetic_order": "none"}, "notes_on_the_results": {"notes": ["The remaining notes are on the crystal's structure and ground state.", "Its volume ends 6% smaller than in the measured structure from which it began. The calculation leaves out thermal and zero-point expansion."]}, "run_times": {"this_property": ["Our DFT code, r²SCAN+rVV10 single point with Bader charges (76 atoms, 60 k-points): 41 s on 16 vCPUs (AMD EPYC)."]}}